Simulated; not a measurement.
{"conductor": "Mo2N (fcc metal with ordered N in half of its octahedral holes)", "space_group": "I4_1/amd (141)", "shape": "a free-standing wire along [001]", "atoms_in_the_bare_cut's_repeat": "Mo12N6", "nominal_diameter_nm_at_r²SCAN's_lattice": 0.59, "series": ["The wires of Mo2N (fcc metal with ordered N in half of its octahedral holes) along [001]"], "about": "The ballistic conductance counts the channels that are open along the current, with the atoms at rest. It's the most that this perfect periodic structure could pass, with ideal contacts, and isn't a resistivity: a real line conducts far less once it's longer than a mean free path, and roughness can scatter its surface's states most.", "method": "Plane-wave PAW DFT in VASP, in r²SCAN, PBEsol, RPBE and PBEsol+SOC, at 450 eV, with the datasets N and Mo_pv, about 11 Å of vacuum and no dipole correction. The structure is r²SCAN's, and in PBEsol and RPBE it's scaled evenly to that method's own bulk volume, without being relaxed again. PBEsol+SOC adds spin–orbit coupling to PBEsol's converged potential, without further self-consistency. The self-consistent run, which gives the work function, has a Gaussian smearing of 0.06 eV, and k-points that span 60 Å or more. In its fixed potential we took the bands and their slopes at 24 k-points in r²SCAN, on a mesh that is 3 times as fine near the Fermi level. Our own script then continued each level linearly across its cell of that mesh, found the chemical potential at 300 K, and averaged the number of open channels over the electrons' energies. The bulk's values are calculated likewise, along the same direction. The nominal diameter and cross-section are those of a cylinder that holds the conductor's atoms at the bulk's mean volume for an atom. The excess energy is at 0 K, over as much of the bulk crystal as its atoms make. 1 fΩ m² is 10⁻¹⁵ Ω m², and one quantum is 77.5 µS.", "structure_found_by": "Of the round cuts of about this diameter through the crystal, we took the one that breaks the fewest bonds for its girth and keeps near the formula, by a count of bonds and not by DFT. It keeps r²SCAN's bulk lattice along its axis, in the shortest repeat. PBEsol relaxed all its atoms, both as cut and from a shaken start with no symmetry. The shaken one ended no lower, to within 7 meV, so r²SCAN then relaxed the other. Longer repeats and other packings weren't searched, so it needn't be the lowest form, and a real wire might reconstruct or break up. r²SCAN's relaxation has 0.1 eV of smearing, and k-points that span 80 Å or more. With those it also tried a start with parallel moments and one with mixed signs. No moment of 0.1 μB stayed that lowers the cell by 3 meV, so the final runs start with no spin. r²SCAN was also searched again with its final run's settings, from parallel and mixed moments, and the lowest settled state is taken if it's over 3 meV lower, in that method alone and with no further relaxation.", "tests": "Our sums gave free electrons' exact conductance within 1% in one, two and three dimensions, but they can miscount at a node or a small gap, usually upwards, unless the mesh there is very fine. Several metals' bulk conductances are within about 1% of those that a second code, our DFT code, gave by another method, and CoSi's and CuAl2's within 3%. A finer mesh moved most tested bulks' by at most about 1%. In six wires, of Cu, Ru, Mo, NiAl, CoSi and NbAs, a cutoff of 600 eV, 5 Å more vacuum or denser k-points in the self-consistent run moved r²SCAN's conductance by at most 1.3%, its excess energy by 0.2% and its work function by 0.09 eV (2%). Two other settings matter more. ", "lab_check": "The conductance hasn't been checked against measurements. The work functions missed our check, on 24 clean faces of ten elements, in films of 1.5 nm or more, against Derry, Kern and Worth's recommended values (as arXiv:1902.07811 quotes them). On average r²SCAN's were 0.28 eV (5.9%) off, PBEsol's 0.20 eV (4.2%) and RPBE's 0.41 eV (8.7%), mostly too low, where our mark was 5%. Their changes between faces were 38 to 43% off, against a mark of 35%, though about 89% had the right sign.", "doubts": ["Some of these results are doubtful; see the notes after them."], "results": {"r²SCAN": {"ballistic_conductance_along": {"[001]": {"in_quanta_of_2e2_over_h": 0.0381, "per_area_of_the_cross_section_per_fOhm_m2": 0.0109, "the_bulk's_per_fOhm_m2": 0.853, "over_the_bulk's": 0.0127, "quanta_with_the_chemical_potential_shifted_by_eV": {"-0.2": 1.99, "-0.1": 0.72, "+0.1": 0.527, "+0.2": 2.25}, "conductivity_over_the_bulk's_if_all_states_had_one_lifetime": 0.0051}}, "gap_eV": 0.24, "density_of_states_at_the_chemical_potential_per_eV_and_atom_of_the_conductor": 0.0203, "the_bulk's_density_of_states": 0.662, "work_function_eV": 3.65, "excess_energy_eV_per_atom": 1.279, "excess_energy_per_nominal_surface_J_m2": 2.52}, "PBEsol": {"lengths_scaled_by": 0.9936, "ballistic_conductance_along": {"[001]": {"in_quanta_of_2e2_over_h": 0.172, "per_area_of_the_cross_section_per_fOhm_m2": 0.0497, "the_bulk's_per_fOhm_m2": 0.892, "over_the_bulk's": 0.0557, "quanta_with_the_chemical_potential_shifted_by_eV": {"-0.2": 2.2, "-0.1": 1.42, "+0.1": 0.876, "+0.2": 1.81}, "conductivity_over_the_bulk's_if_all_states_had_one_lifetime": 0.0262}}, "gap_eV": 0.14, "density_of_states_at_the_chemical_potential_per_eV_and_atom_of_the_conductor": 0.0763, "the_bulk's_density_of_states": 0.718, "work_function_eV": 3.76, "excess_energy_eV_per_atom": 1.376, "excess_energy_per_nominal_surface_J_m2": 2.75}, "RPBE": {"lengths_scaled_by": 1.0072, "ballistic_conductance_along": {"[001]": {"in_quanta_of_2e2_over_h": 0.138, "per_area_of_the_cross_section_per_fOhm_m2": 0.0387, "the_bulk's_per_fOhm_m2": 0.864, "over_the_bulk's": 0.0448, "quanta_with_the_chemical_potential_shifted_by_eV": {"-0.2": 2.07, "-0.1": 1.33, "+0.1": 0.944, "+0.2": 2.02}, "conductivity_over_the_bulk's_if_all_states_had_one_lifetime": 0.021}}, "gap_eV": 0.16, "density_of_states_at_the_chemical_potential_per_eV_and_atom_of_the_conductor": 0.0663, "the_bulk's_density_of_states": 0.756, "work_function_eV": 3.56, "excess_energy_eV_per_atom": 1.071, "excess_energy_per_nominal_surface_J_m2": 2.08}, "PBEsol+SOC": {"lengths_scaled_by": 0.9936, "ballistic_conductance_along": {"[001]": {"in_quanta_of_2e2_over_h": 0.196, "per_area_of_the_cross_section_per_fOhm_m2": 0.0565, "the_bulk's_per_fOhm_m2": 0.878, "over_the_bulk's": 0.0644, "quanta_with_the_chemical_potential_shifted_by_eV": {"-0.2": 1.97, "-0.1": 1.47, "+0.1": 0.883, "+0.2": 1.67}, "conductivity_over_the_bulk's_if_all_states_had_one_lifetime": 0.0302}}, "gap_eV": 0.13, "density_of_states_at_the_chemical_potential_per_eV_and_atom_of_the_conductor": 0.0879, "the_bulk's_density_of_states": 0.723}}, "agreement_on_the_conductance_per_area": {"[001]": {"range_across_methods_as_percent_of_their_mean": 117, "it_is": "below the bulk's in every method"}}, "inside_the_wire": {"about": "In r²SCAN.", "a_bond_joins_atoms_of_the_ideal_cut_within_A": 2.51, "percent_of_the_bulk's_bonds_lost": 28, "mean_change_in_a_bond's_length_percent": 1.2, "widest_distance_across_between_nuclei_A": 4.9, "percent_of_atoms_that_lost_a_bond": 89}, "structure_in_r²SCAN": {"repeat_A": [[7.925, 0.0, 0.0]], "currents'_directions": {"[001]": [1.0, 0.0, 0.0]}, "atoms_A": [["Mo", 2.207, 3.95, 5.77], ["Mo", 5.373, 3.949, 5.845], ["N", -0.033, 3.95, 5.749], ["Mo", 0.57, 3.951, 7.839], ["Mo", 3.737, 3.95, 7.913], ["N", 5.977, 3.951, 7.934], ["Mo", 4.01, 1.918, 5.992], ["Mo", -0.264, 2.026, 5.917], ["N", 1.927, 1.802, 5.706], ["Mo", 6.209, 2.027, 7.768], ["Mo", 1.934, 1.92, 7.693], ["N", 4.017, 1.802, 7.979], ["Mo", 4.009, 5.98, 5.99], ["Mo", -0.264, 5.873, 5.915], ["N", 1.927, 6.098, 5.703], ["Mo", 6.208, 5.874, 7.767], ["Mo", 1.934, 5.981, 7.691], ["N", 4.017, 6.099, 7.977]]}, "notes_on_the_results": {"doubts": ["In r²SCAN, PBEsol, RPBE and PBEsol+SOC it has a gap, so only thermal carriers conduct, and their number is very unsure, as these functionals usually underestimate gaps. The work function is then counted from within that gap."]}, "run_times": ["r²SCAN relaxation of a bulk crystal, in VASP, 2 runs (6 atoms): 100 to 253 s each on 16 vCPUs (AMD EPYC).", "r²SCAN bands of a bulk crystal, in VASP (6 atoms): 854 s on 32 vCPUs (AMD EPYC).", "PBEsol relaxation of a bulk crystal, in VASP, 2 runs (6 atoms): 68 to 248 s each on 16 vCPUs (AMD EPYC).", "PBEsol bands of a bulk crystal, in VASP (6 atoms): 453 s on 32 vCPUs (AMD EPYC).", "RPBE relaxation of a bulk crystal, in VASP, 2 runs (6 atoms): 70 to 256 s each on 16 vCPUs (AMD EPYC).", "RPBE bands of a bulk crystal, in VASP (6 atoms): 467 s on 32 vCPUs (AMD EPYC).", "PBEsol bands with spin–orbit coupling of a bulk crystal, in VASP (6 atoms): 1,297 s on 32 vCPUs (AMD EPYC).", "PBEsol relaxation of a wire, in VASP, 2 runs (18 atoms): 223 to 449 s each on 32 vCPUs (AMD EPYC).", "r²SCAN relaxation of a wire, in VASP (18 atoms): 2,121 s on 32 vCPUs (AMD EPYC).", "r²SCAN single point of a wire, in VASP, 4 runs (18 atoms): 322 to 1,885 s each on 32 vCPUs (AMD EPYC, Intel Xeon).", "r²SCAN bands of a wire, in VASP (18 atoms): 697 s on 32 vCPUs (AMD EPYC).", "r²SCAN single point of a bulk crystal, in VASP (6 atoms): 157 s on 16 vCPUs (AMD EPYC).", "PBEsol bands of a wire, in VASP (18 atoms): 403 s on 32 vCPUs (AMD EPYC).", "PBEsol single point of a bulk crystal, in VASP (6 atoms): 123 s on 16 vCPUs (Intel Xeon).", "RPBE bands of a wire, in VASP (18 atoms): 393 s on 32 vCPUs (AMD EPYC).", "RPBE single point of a bulk crystal, in VASP (6 atoms): 104 s on 16 vCPUs (Intel Xeon).", "PBEsol bands with spin–orbit coupling of a wire, in VASP (18 atoms): 1,724 s on 32 vCPUs (AMD EPYC)."]}